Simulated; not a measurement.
{"film": "amorphous Ga–Zn oxide (Ga:Zn = 5:1)", "defect": "one N in place of an O", "series": "N atoms in place of O in amorphous Ga–Zn oxide (Ga:Zn = 5:1), from site to site", "method": "Plane-wave PAW DFT in our DFT code, at the one k-point (¼, ¼, ¼) and at the film's own fixed lattice. r²SCAN found the structures, with the middle of a smooth cutoff at 330 eV in the searches and then at 540 eV. HSE06, DD-PBE0 and HISS are single points at those structures, at 510 eV. DD-PBE0 has 1/ε∞ = 0.309 of exact exchange, by the film's calculated ε∞, and HISS is a double range-separated hybrid. An even number of electrons was relaxed without spin, and then tested for a lower magnetic state in r²SCAN, but not in the hybrids. \"HSE06, relaxed\" is no single point, but has each structure converged again in HSE06. At each charge DFT relaxed starting structures about the site. Where a first round of those gave a form of the wanted sort, with an even number of electrons, a learned potential proposed more. The lowest form of that sort was taken, which needn't be the lowest in the cell. Where hops were searched, it then settled, step by step, into any lower minimum that it reaches with its charge kept, either over less than 0.2 eV or, if that minimum is no hop away, by a way no higher than its lowest hop. The film wasn't annealed about it. At −1 it's the ion N³⁻ at the chosen O's site, or within 2.5 Å of it. At 0 that N has one hole, and at +1 it's bonded to a neighbouring O, wherever the two then lie. A lone N with two holes, or one that is bonded to several O, wasn't searched. A single hole counts as trapped if two atoms have at least 0.45 of its spin in r²SCAN, by Hirshfeld's moments. r²SCAN tends to spread a hole, and to distort the film too little about it. It may find none where a hybrid would, and the hybrids' single points may bind one too weakly. That, or a missed form, would make the correlation energy U too low. A formation energy has the Fermi level at the same method's conduction edge, counts N from ½N₂ and O from ½O₂ at rest, and has Kumagai and Oba's correction for a charge's images. A level (q/q′) is the Fermi level at which those charges' lowest forms tie. Unless they say otherwise, levels are counted from the same method's conduction edge in the perfect cell, with its atoms at rest, so a positive one is in the band. The valence edge is that cell's highest filled level, and a level under it means that the holes would rather be in the band. Two charges' forms may lie at different places, and what is calculated from both then includes the energy of that move. The edges are from a 2×2×2 mesh through Γ. Electrons that spread over more than a quarter of the atoms are the band's, and give no value. Atoms' charges and spins, lengths and harmonic wavenumbers are r²SCAN's, the last with all but the defect's own atoms held. A free energy adds the ideal gases, those atoms' modes and an O₂'s spin states, less the chosen O's three modes for each O of the film that those atoms include or replace, and no other change in the film's vibrations or edges. To see whether the glass itself had relaxed, each of r²SCAN's forms was undone and relaxed, which can miss a gain. A form one hop away wasn't, and may include one. It's the end of a hop that was recorded, and others may end lower. In, Ga and Zn count as bonded to O, F or N within 2.65, 2.35 and 2.5 Å, and to Cl within 0.35 more. Two anions are bonded within 2.1 Å, or 2.3 with Cl. A metal's count of O leaves out an added O₂. Its bond to O is broken or made if it passes that length by 0.15 Å on both sides. Coordinates are in Å from the middle of the defect's anions, or from the O that has most of a lone hole, as are a form's distances to the chosen site and to other forms. The film's change leaves out any atom that is added or taken out, with its bonds.", "film's_making": "The film is modelled by 8 cubic, periodic and stoichiometric cells of 174 atoms, with no surface and no hydrogen of their own. A learned potential cooled each from a melt, at 10 K/ps from 1,900 to 700 K, at no pressure. r²SCAN relaxed the cells to zero pressure, though a cube keeps a shear stress of about 1 GPa, and aged them: it put a vacancy (neutral, and +2) or a proton at each O, or a hydride beside each metal atom, relaxed, undid that and relaxed again, and kept any form that was over 0.04 eV lower with no O–O or metal–metal bond. A wider search can still find lower ones. A sputtered or ALD film isn't made so, and its structure may differ.", "known_errors": "At 30 sites of ten such defects in three compositions, r²SCAN's search was repeated with up to twice the starts and other random shakes. Of their 55 forms, 51 kept their energy within 0.05 eV. The other four differed by 0.3 to 0.5 eV (20 to 35% of r²SCAN's mean gap), two each way, so a search can miss a lower form. In cells four times as large, relaxed again in r²SCAN at the lower cutoff and with no new search, 55 formation energies moved by 0.13 eV, and 39 levels by 0.12 (root mean squares; both about 9% of that gap). Those of charged added O, of two holes and of two trapped electrons moved by up to 0.5. At the same structures, 16 r²SCAN levels differed in VASP by 0.04 eV, and 47 formation energies by 0.08 (root mean squares; 3 and 6% of that gap). From each method's conduction edge, 27 two-electron levels of added O, and of N, F or Cl in an O's place, lay on average 0.60 eV higher in r²SCAN than in the RPA with G₀W₀'s edge, and 0.42 higher in HSE06 (20 and 14% of G₀W₀'s gap). DD-PBE0's and HISS's differed from the RPA's by 2 and 4% of it (root mean squares).", "lab_check": "No energy or level of this defect in an amorphous film was compared with a measurement, so those and their trends with composition are unchecked. In crystals, the enthalpies of making Zn₃N₂, GaN and InN from their metals' oxides and N₂, with O₂ given off, were compared with measured ones, at 298 K and with r²SCAN's harmonic modes. HSE06's were 8% too low (0.39 eV for each N; a root mean square), which misses our bar of 0.2 eV, DD-PBE0's 8%, r²SCAN's 6% and HISS's 3%. HSE06's changes between metals were off by 22% of the measured changes, within our bar of 50%. In crystalline ZnO, the (0/−1) level's depth under the conduction edge was compared with a measured optical threshold. HSE06's was 45% too shallow (0.95 eV), which misses our bar of 0.3 eV, r²SCAN's 72%, DD-PBE0's 30% and HISS's 27%, though a threshold can overstate a level's depth. There HSE06 puts most of the neutral form's hole on N, as is observed. The level's change between oxides is unchecked. HSE06's gap of amorphous InGaZnO₄ is 21% under measured ones, and DD-PBE0's and HISS's are 8 to 9% over.", "cell": {"atoms": "Ga60 Zn12 O102", "side_Å": 12.83, "film's_density_g/cm³": 5.2}, "site": "cell 5, site 133 (Ga2Zn), an O that was chosen at random, apart from its cell's others", "that_O_in_the_perfect_film": {"its_metals_(and_how_many_O_each_has)": "Ga at 1.81 Å (4 O), Ga at 1.92 Å (5 O), Zn at 2.02 Å (4 O)", "Bader_charge_e": -1.32, "electron's_potential_energy_over_the_mean_at_O_eV": 0.44, "atoms_within_3.5_Å_of_it_xyz": "O 0.00 0.00 0.00; Ga -0.68 1.62 0.44; Ga 0.75 -1.02 -1.44; Zn -0.74 -1.72 0.76; O -0.79 -0.60 -2.48; O 1.55 1.46 1.63; O 0.69 -2.57 -0.38; O 2.56 -0.39 -0.88; Ga 2.58 0.15 0.90; O -1.53 1.30 2.09; O -2.04 1.86 -0.95; Ga -1.60 1.01 -2.57; O 0.14 3.31 0.34; O -0.52 -2.00 2.62; O -2.55 -2.18 0.19; O 2.38 -1.32 1.98"}, "cell's_gap_eV": {"r²SCAN": 2.24, "HSE06": 3.39, "DD-PBE0": 4.71, "HISS": 4.43, "HSE06, relaxed": 3.41}, "calculated_static_permittivity_in_the_correction": 11.0, "charges": [{"charge": "+1", "starting_structures": "33", "it_is": "N bonded to an O", "bonds": ["O–N at 1.515 Å"], "its_anions": [{"atom": "O", "its_metals_(and_how_many_O_each_has)": "Ga at 1.83 Å (4 O)", "Bader_charge_e": -0.85}, {"atom": "N", "its_metals_(and_how_many_O_each_has)": "Ga at 1.91 Å (3 O), Ga at 1.95 Å (3 O), Zn at 2.10 Å (3 O)", "Bader_charge_e": -0.95}], "from_the_chosen_site_Å": 1.45, "film's_change": {"furthest_move": "O by 0.91 Å", "move_over_0.5_Å": "1 O", "bonds_broken": "1 Ga–O and 1 Zn–O"}, "atoms_within_3.5_Å_xyz": "O -0.47 -0.16 -0.57; N 0.47 0.16 0.57; Ga 1.89 -0.89 -0.12; Ga -0.94 1.42 -1.34; Zn 0.07 -1.44 1.87; Ga 0.09 1.85 1.47; O -1.29 2.36 0.22; O -1.73 -2.01 1.42; O 1.67 -2.37 0.95; O 1.90 -1.80 -1.83; O 0.26 2.20 -2.49; Ga -3.20 -1.02 0.96", "its_own_atoms'_wavenumbers_cm⁻¹": [826, 747, 570, 397, 295, 184], "highest_filled_Kohn–Sham_level,_where_it's_over_the_valence_edge_and_lies_at_the_defect,_from_the_conduction_edge_eV": {"r²SCAN": -2.01, "HSE06": -3.15, "DD-PBE0": -4.44, "HISS": -4.12, "HSE06, relaxed": -3.07}, "formation_energy_eV": {"r²SCAN": 5.8, "HSE06": 6.0, "DD-PBE0": 6.63, "HISS": 6.68, "HSE06, relaxed": 6.04}, "of_which_the_images'_correction_in_r²SCAN_eV": 0.12, "to_add_for_a_free_energy_eV": {"against": "1 bar of N₂ and 0.2 bar of O₂", "100 °C": -0.07}}, {"charge": "0", "starting_structures": "8, of which 1 shared their charge with a band, or had no bond to hold it", "its_anions": [{"atom": "N", "its_metals_(and_how_many_O_each_has)": "Ga at 1.85 Å (3 O), Ga at 1.94 Å (4 O), Zn at 1.98 Å (3 O)", "Bader_charge_e": -1.18, "spin": 0.75}], "atoms_with_at_least_0.1_of_the_hole's_spin": [{"atom": "N", "its_metals_(and_how_many_O_each_has)": "Ga at 1.85 Å (3 O), Ga at 1.94 Å (4 O), Zn at 1.98 Å (3 O)", "Bader_charge_e": -1.18, "spin": 0.75, "is_the_defect's_own_atom": true}], "from_the_chosen_site_Å": 0.12, "film's_change": {"furthest_move": "Ga by 0.13 Å"}, "atoms_within_3.5_Å_xyz": "N 0.00 0.00 0.00; Ga -0.67 1.66 0.47; Ga 0.89 -1.05 -1.37; Zn -0.65 -1.67 0.83; O -0.73 -0.61 -2.38; O 1.65 1.35 1.64; O 0.82 -2.62 -0.31; O 2.70 -0.42 -0.80; O -1.99 1.89 -0.93; O -1.46 1.31 2.16; Ga 2.79 0.09 0.98; Ga -1.52 1.01 -2.53; O -2.46 -2.21 0.29; O 0.22 3.31 0.44; O -0.41 -2.09 2.66", "formation_energy_eV": {"r²SCAN": 4.38, "HSE06": 4.48, "DD-PBE0": 4.49, "HISS": 4.54, "HSE06, relaxed": 4.48}}, {"charge": "−1", "starting_structures": "25", "it_is": "a nitride ion", "its_anions": [{"atom": "N", "its_metals_(and_how_many_O_each_has)": "Ga at 1.87 Å (3 O), Ga at 1.89 Å (3 O), Ga at 1.94 Å (4 O), Zn at 1.99 Å (3 O)", "Bader_charge_e": -1.63}], "from_the_chosen_site_Å": 0.04, "film's_change": {"furthest_move": "Ga by 0.94 Å", "move_over_0.5_Å": "2 Ga, 1 Zn and 1 O", "bonds_broken": "2 Ga–O and 1 Zn–O", "bonds_made": "1 Ga–O"}, "atoms_within_3.5_Å_xyz": "N 0.00 0.00 0.00; Ga -0.66 1.71 0.38; Ga 1.70 -0.11 0.83; Ga 0.58 -1.08 -1.50; Zn -0.84 -1.64 0.75; O 2.53 -0.47 -0.79; O 0.35 -2.67 -0.56; O -0.91 -0.67 -2.59; O 1.67 1.43 1.78; O -1.52 1.36 2.06; O -2.10 1.88 -0.96; Ga -1.61 0.99 -2.53; O 2.26 -1.37 2.05; O 0.21 3.32 0.41; O -0.59 -2.04 2.61; O -2.61 -2.19 0.22", "its_own_atoms'_wavenumbers_cm⁻¹": [776, 628, 485], "highest_filled_Kohn–Sham_level,_where_it's_over_the_valence_edge_and_lies_at_the_defect,_from_the_conduction_edge_eV": {"r²SCAN": -1.69, "HSE06": -2.79, "DD-PBE0": -4.06, "HISS": -3.68, "HSE06, relaxed": -2.84}, "formation_energy_eV": {"r²SCAN": 3.31, "HSE06": 2.97, "DD-PBE0": 2.41, "HISS": 2.56, "HSE06, relaxed": 2.94}, "of_which_the_images'_correction_in_r²SCAN_eV": 0.14, "to_add_for_a_free_energy_eV": {"against": "1 bar of N₂ and 0.2 bar of O₂", "100 °C": -0.04}}], "between_the_charges'_forms_in_r²SCAN_Å": {"+1 and 0": 1.3, "+1 and −1": 1.4, "0 and −1": 0.1}, "levels_from_the_conduction_edge_eV": {"(+1/−1)": {"r²SCAN": -1.24, "HSE06": -1.52, "DD-PBE0": -2.11, "HISS": -2.06, "HSE06, relaxed": -1.55}, "(+1/0)": {"r²SCAN": -1.43, "HSE06": -1.53, "DD-PBE0": -2.14, "HISS": -2.13, "HSE06, relaxed": -1.56}, "(0/−1)": {"r²SCAN": -1.06, "HSE06": -1.51, "DD-PBE0": -2.07, "HISS": -1.98, "HSE06, relaxed": -1.54}}, "those_levels_over_the_valence_edge_eV": {"(+1/−1)": {"r²SCAN": 0.99, "HSE06": 1.88, "DD-PBE0": 2.6, "HISS": 2.38, "HSE06, relaxed": 1.86}, "(+1/0)": {"r²SCAN": 0.81, "HSE06": 1.87, "DD-PBE0": 2.56, "HISS": 2.3, "HSE06, relaxed": 1.85}, "(0/−1)": {"r²SCAN": 1.18, "HSE06": 1.88, "DD-PBE0": 2.63, "HISS": 2.45, "HSE06, relaxed": 1.86}}, "correlation_energy_U,_the_second_electron's_level_less_the_first's_eV": {"r²SCAN": 0.36, "HSE06": 0.02, "DD-PBE0": 0.07, "HISS": 0.15, "HSE06, relaxed": 0.01}, "stablest_of_these_charges_at_the_conduction_edge,_before_any_hop": {"r²SCAN": "−1", "HSE06": "−1", "DD-PBE0": "−1", "HISS": "−1", "HSE06, relaxed": "−1"}, "those_methods_agree_on_it": true, "formation_energy_of_this_site's_bare_vacancy,_before_any_settling_elsewhere,_by_charge_eV": {"+2": {"r²SCAN": 4.45, "HSE06": 4.75, "DD-PBE0": 5.87, "HISS": 5.7, "HSE06, relaxed": 4.82}, "0": {"r²SCAN": 3.66, "HSE06": 3.37, "DD-PBE0": 3.38, "HISS": 3.48, "HSE06, relaxed": 3.38}}, "energy_of_filling_it_from_½N₂,_with_electrons_at_the_conduction_edge_eV": {"from charge 0 to −1": {"r²SCAN": -0.35, "HSE06": -0.41, "DD-PBE0": -0.97, "HISS": -0.92, "HSE06, relaxed": -0.45}, "from charge +2 to −1": {"r²SCAN": -1.13, "HSE06": -1.78, "DD-PBE0": -3.45, "HISS": -3.14, "HSE06, relaxed": -1.88}}, "note_on_the_runs": "A run of rough relaxations has up to four, with the time of all and the steps of the longest.", "run_times": ["rough r²SCAN relaxations of a search, in our DFT code, 34 runs (174 atoms): 95 to 2,035 s each on 4 vCPUs (AMD EPYC, Intel Xeon).", "relaxations with a learned potential, and not DFT, 2 runs (174 atoms): 7 to 8 s each on one shared H100.", "r²SCAN relaxation and single point, in our DFT code, 5 runs (174 atoms): 148 to 420 s each on 8 vCPUs (AMD EPYC, Intel Xeon).", "single points in HSE06, DD-PBE0, HISS, with the search for lower states, in our DFT code, 4 runs (174 atoms): 39 to 89 s each on one H100.", "HSE06 relaxation and single point, in our DFT code, 4 runs (174 atoms): 21 to 41 s each on one H100.", "r²SCAN force constants by finite differences, in our DFT code, 3 runs (174 atoms): 253 to 445 s each on 8 vCPUs (AMD EPYC, AMD EPYC 9755, Intel Xeon).", "the molecule N₂ in each method, with its modes, in our DFT code (2 atoms): 217 s on 8 vCPUs (AMD EPYC).", "the molecule O₂ in each method, in our DFT code (2 atoms): 44 s on one H200.", "single points in r²SCAN, HSE06, DD-PBE0, HISS, with the search for lower states, in our DFT code (174 atoms): 126 s on one H100.", "single points in HSE06, with the search for lower states, in our DFT code (174 atoms): 47 s on one H100."]}